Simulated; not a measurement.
{"material": "amorphous SiO₂/largely crystalline HfO₂ with an oxide layer of 50% Li and 50% Sn, at 3.6×10¹⁴ cations/cm²", "family": "thinner and thicker dipole layers between amorphous silica and largely crystalline hafnia", "design": {"dopant": "Sn", "codopant": "Li", "share": 50, "cations": 4}, "added_cations_1e14_per_cm2": {"Li": 1.81, "Sn": 1.81}, "method": "Learned potentials made this structure. NEP89 quenched the two films, and PET-MAD relaxed them, and then, with every mass set to 25 u, melted the middle of the stack at 5000 K, held it at 3200 K for 4.5 ps, cooled it to 1400 K in 9 ps and then to 100 K, and relaxed it. r²SCAN at 500 eV (PAW, Γ point, dipole correction) then relaxed it for up to 12 steps, towards 0.12 eV/Å. Atoms tagged 0 stayed where the potentials put them, and those tagged 2 moved as one body. The undoped stacks' and crystalline oxides' values were calculated beforehand in the DFT code, with the same PAW files. A threshold shift is the vacuum step of a blank, which is the same stack with a layer of HfO₂, less this stack's. The blank's layer has as many cations as this one. What HSE06 adds to the blank is taken from a blank with eight. No cell was tested for whether bonds still join the silica to the hafnia.", "check_against_measurements": "At this dose the method failed its check. With La, Al and Y, mean shifts from the blank were 0.165 V off, where predicting no shift gives 0.166, though the three came out in the measured order. From the stack with no layer, which wasn't the check's zero, they were 0.05 V off. The measured values were interpolated or scaled from other doses, and the other elements and quantities are unchecked at this one. No measured shift was compared for Li. No measured shift was compared for Sn.", "limits": "There is no silicon channel, gate metal or fixed charge, and the layer was put at the interface by hand. The potentials have no explicit long-range electrostatics. PET-MAD's energies favour large dipoles more than r²SCAN's do, so it probably exaggerates differences between layers. The slab's free faces can set its gap. The melt's height is fixed by an assumed volume for each oxide, which the added thickness mostly repeats.", "note": "This is one small glass. Its step scatters from glass to glass by 0.6 to 1.2 V, depending on the layer, so only the mean of many is a prediction. A state's shares are as the DFT code divides it among the atoms, and another division would give other shares.", "zero_of_the_shifts": "The blank only adds HfO₂ to HfO₂, which should shift nothing, yet its vacuum step lies 0.21 ± 0.05 V from that of the stack with no layer, for an unknown cause. So the zero of these shifts is unsure by about that much, and those from the blank were mostly more negative than the measured ones.", "threshold_shift_of_all_cells_V": {"mean": -0.306, "standard_error": 0.077, "cells": 124, "mean_from_the_stack_with_no_layer": -0.094}, "r2SCAN": {"vacuum_step_hafnia_less_silica_eV": -1.429, "slab_gap_eV": 3.659, "highest_filled_state_shares": {"O": 0.94, "Si": 0.0, "Hf": 0.05, "Sn": 0.0, "Li": 0.0}, "lowest_empty_state_shares": {"O": 0.56, "Si": 0.03, "Hf": 0.13, "Sn": 0.28, "Li": 0.0}, "threshold_shift_V": -0.942, "largest_force_left_eV_per_angstrom": 0.087, "dopants": {"Li": {"effective_coordination_number": 3.76, "oxygen_bond_angstrom": 2.025, "share_of_its_oxygens_on_Si": 0.33, "share_of_its_oxygens_on_Hf": 0.89}, "Sn": {"effective_coordination_number": 4.67, "oxygen_bond_angstrom": 2.012, "share_of_its_oxygens_on_Si": 0.44, "share_of_its_oxygens_on_Hf": 0.67}}, "Si_O_Si_bridges": 39, "oxygens_on_one_Si": 18, "O_O_bonds": 0}, "structure_from_the_learned_potentials": {"cell_angstrom": [10.5, 10.5, 28.0], "elements": "O O Si O Si Si Si O O O O Si O O O O O O O Si O Si O Si O Si Si O O Si O Si O O O O O Si O O Si O Si Si O O Si O O O O Si Si O O O Si O Si O O O O O O O O Si O Si Si O O O O O Hf O O Hf Hf Hf O O Hf O O O O O Hf O O Hf Hf Hf Hf O O O O O Hf O Hf O O O Hf O O O O O O O Hf Hf Hf Hf Hf O Hf Hf O O O O O O Hf O O Hf O O O Hf O O Hf O O O Sn Li O Sn Li O O O O", "tags": "101011100100100101101010100100100100001110111010000001001110011101100010112121111111211222211212121111211221211222221111112121111111211112211111111111111", "positions_angstrom": [[3.822, 1.459, 10.126], [4.858, 1.587, 7.751], [4.926, 6.793, 9.646], [4.294, 5.002, 6.829], [1.197, 2.366, 13.429], [3.801, 1.144, 13.409], [3.477, 6.166, 12.162], [9.667, 4.363, 6.234], [8.791, 8.791, 8.377], [3.44, 10.076, 13.79], [9.619, 6.216, 7.897], [8.195, 3.984, 6.855], [8.967, 1.1, 9.645], [8.882, 0.385, 5.282], [7.023, 5.058, 6.498], [1.458, 8.04, 14.195], [2.601, 3.229, 6.018], [6.416, 0.543, 14.842], [6.467, 2.255, 10.061], [2.325, 1.642, 6.119], [3.761, 7.782, 15.168], [7.65, 1.052, 6.128], [1.934, 5.742, 12.442], [9.894, 7.629, 8.634], [9.12, 7.98, 15.815], [5.708, 5.776, 7.086], [1.197, 8.036, 6.358], [7.9, 9.478, 18.284], [0.794, 8.129, 7.955], [0.125, 5.529, 6.803], [3.985, 5.925, 10.646], [8.999, 10.402, 8.383], [2.305, 1.253, 7.722], [0.159, 9.819, 12.542], [0.942, 1.291, 5.376], [7.701, 0.554, 7.68], [5.988, 5.991, 8.674], [3.509, 1.893, 8.628], [5.785, 7.738, 10.634], [5.19, 4.471, 15.421], [5.328, 1.279, 10.731], [0.524, 9.231, 5.505], [7.254, 10.484, 13.601], [4.484, 7.951, 16.593], [1.669, 3.724, 14.261], [8.339, 3.732, 8.451], [3.034, 8.493, 13.92], [3.242, 3.494, 8.638], [4.696, 9.592, 7.194], [5.389, 7.23, 6.425], [7.774, 2.646, 6.076], [4.857, 0.524, 6.493], [4.173, 8.086, 7.102], [8.533, 3.434, 10.95], [3.883, 7.493, 8.596], [3.593, 0.827, 5.51], [8.048, 2.591, 9.673], [4.385, 5.239, 13.149], [5.778, 5.026, 13.961], [1.544, 5.079, 7.463], [6.196, 0.616, 5.595], [2.51, 1.794, 12.689], [5.028, 1.404, 12.349], [10.142, 7.408, 10.218], [0.556, 6.672, 5.737], [8.029, 9.084, 10.917], [9.756, 7.081, 13.374], [10.387, 0.167, 5.862], [2.803, 8.039, 6.242], [2.924, 4.26, 7.233], [6.438, 9.112, 11.169], [10.269, 0.291, 7.473], [0.672, 0.663, 18.381], [8.554, 1.076, 19.778], [6.23, 4.414, 20.894], [5.192, 9.361, 16.58], [1.955, 6.16, 21.871], [8.007, 1.272, 12.854], [1.993, 5.615, 15.948], [0.919, 5.779, 14.09], [8.555, 3.202, 12.86], [5.063, 0.729, 16.338], [9.604, 4.749, 14.094], [8.662, 7.863, 19.947], [9.64, 0.912, 21.648], [7.143, 3.634, 18.308], [2.73, 2.675, 20.015], [6.228, 0.913, 20.901], [8.426, 2.661, 21.995], [3.285, 7.912, 21.832], [7.118, 6.166, 20.276], [3.98, 4.454, 17.713], [3.562, 0.568, 17.919], [1.955, 9.657, 21.874], [4.238, 7.875, 20.002], [7.119, 2.663, 20.276], [0.599, 1.416, 16.498], [8.424, 6.156, 21.991], [2.029, 2.706, 16.852], [8.474, 9.436, 13.816], [10.5, 2.63, 12.423], [5.628, 6.882, 16.763], [9.642, 4.412, 21.636], [3.37, 7.89, 17.848], [10.356, 9.491, 14.628], [3.281, 0.91, 21.822], [0.204, 2.654, 20.932], [6.779, 3.944, 13.344], [7.118, 9.664, 20.279], [8.72, 4.414, 19.913], [2.678, 6.166, 19.886], [8.424, 9.658, 22.001], [0.203, 6.159, 20.935], [0.202, 9.658, 20.944], [6.228, 7.914, 20.902], [0.915, 4.407, 22.708], [4.174, 4.331, 19.972], [4.208, 0.904, 19.944], [3.155, 3.892, 15.853], [9.095, 4.438, 17.884], [6.033, 5.054, 17.29], [9.374, 0.16, 16.124], [9.64, 7.912, 21.644], [9.102, 7.796, 17.884], [3.283, 4.414, 21.82], [5.224, 6.101, 19.349], [6.478, 1.303, 17.513], [2.723, 9.56, 20.003], [0.647, 4.46, 18.597], [3.974, 1.912, 14.884], [1.484, 6.079, 17.969], [5.192, 9.61, 19.505], [0.915, 0.912, 22.718], [8.344, 0.856, 17.68], [7.732, 6.259, 18.308], [9.524, 2.562, 17.207], [10.069, 6.072, 17.119], [1.954, 2.659, 21.869], [0.914, 7.906, 22.716], [1.39, 9.942, 16.14], [1.946, 9.686, 18.059], [0.632, 8.006, 18.303], [6.605, 6.436, 14.017], [5.143, 2.629, 19.54], [8.398, 6.34, 14.829], [1.168, 2.688, 18.998], [6.23, 9.529, 12.714], [9.568, 8.351, 11.85], [9.802, 0.897, 11.672], [7.812, 4.942, 16.165], [3.561, 7.744, 12.572], [5.784, 10.296, 10.297], [0.62, 1.225, 14.458]]}, "structure_after_r2SCAN": {"cell_angstrom": [10.5, 10.5, 28.0], "elements": "O O Si O Si Si Si O O O O Si O O O O O O O Si O Si O Si O Si Si O O Si O Si O O O O O Si O O Si O Si Si O O Si O O O O Si Si O O O Si O Si O O O O O O O O Si O Si Si O O O O O Hf O O Hf Hf Hf O O Hf O O O O O Hf O O Hf Hf Hf Hf O O O O O Hf O Hf O O O Hf O O O O O O O Hf Hf Hf Hf Hf O Hf Hf O O O O O O Hf O O Hf O O O Hf O O Hf O O O Sn Li O Sn Li O O O O", "tags": "101011100100100101101010100100100100001110111010000001001110011101100010112121111111211222211212121111211221211222221111112121111111211112211111111111111", "positions_angstrom": [[3.916, 1.436, 10.108], [4.858, 1.587, 7.751], [4.938, 6.785, 9.629], [4.294, 5.002, 6.829], [1.428, 2.102, 13.393], [4.04, 0.879, 13.394], [3.69, 5.941, 12.12], [9.667, 4.363, 6.234], [8.791, 8.791, 8.377], [3.724, 9.805, 13.8], [9.619, 6.216, 7.897], [8.195, 3.984, 6.855], [9.01, 1.066, 9.632], [8.882, 0.385, 5.282], [7.023, 5.058, 6.498], [1.754, 7.742, 14.217], [2.601, 3.229, 6.018], [6.817, 0.385, 14.854], [6.554, 2.25, 10.069], [2.325, 1.642, 6.119], [4.097, 7.438, 15.096], [7.65, 1.052, 6.128], [2.18, 5.467, 12.464], [9.894, 7.629, 8.634], [9.389, 7.675, 15.756], [5.708, 5.776, 7.086], [1.197, 8.036, 6.358], [8.291, 9.105, 18.206], [0.794, 8.129, 7.955], [0.125, 5.529, 6.803], [4.064, 5.804, 10.565], [8.999, 10.402, 8.383], [2.305, 1.253, 7.722], [0.384, 9.554, 12.521], [0.942, 1.291, 5.376], [7.701, 0.554, 7.68], [5.988, 5.991, 8.674], [3.509, 1.893, 8.628], [5.8, 7.719, 10.619], [5.474, 4.247, 15.312], [5.434, 1.229, 10.689], [0.524, 9.231, 5.505], [7.533, 10.294, 13.552], [4.877, 7.633, 16.49], [1.93, 3.44, 14.235], [8.339, 3.732, 8.451], [3.319, 8.218, 13.921], [3.242, 3.494, 8.638], [4.696, 9.592, 7.194], [5.389, 7.23, 6.425], [7.774, 2.646, 6.076], [4.857, 0.524, 6.493], [4.173, 8.086, 7.102], [8.724, 3.358, 10.927], [3.883, 7.493, 8.596], [3.593, 0.827, 5.51], [8.128, 2.569, 9.664], [4.688, 5.008, 12.997], [6.05, 4.792, 13.852], [1.544, 5.079, 7.463], [6.196, 0.616, 5.595], [2.726, 1.476, 12.686], [5.214, 1.256, 12.32], [10.195, 7.359, 10.197], [0.556, 6.672, 5.737], [8.131, 8.952, 10.9], [10.021, 6.868, 13.349], [10.387, 0.167, 5.862], [2.803, 8.039, 6.242], [2.924, 4.26, 7.233], [6.542, 9.05, 11.137], [10.269, 0.291, 7.473], [1.054, 0.301, 18.329], [8.948, 0.695, 19.679], [6.629, 4.023, 20.798], [5.545, 9.064, 16.391], [2.354, 5.77, 21.775], [8.313, 1.044, 12.792], [2.372, 5.295, 15.912], [1.196, 5.511, 14.108], [8.832, 2.987, 12.805], [5.398, 0.439, 16.31], [9.885, 4.494, 14.011], [9.054, 7.484, 19.858], [10.039, 0.521, 21.553], [7.5, 3.303, 18.196], [3.128, 2.29, 19.929], [6.628, 0.523, 20.806], [8.825, 2.271, 21.9], [3.684, 7.521, 21.737], [7.517, 5.776, 20.18], [4.381, 4.048, 17.631], [3.931, 0.203, 17.85], [2.354, 9.267, 21.779], [4.636, 7.493, 19.907], [7.518, 2.272, 20.181], [0.96, 1.08, 16.452], [8.823, 5.765, 21.896], [2.364, 2.382, 16.818], [8.688, 9.147, 13.733], [10.765, 2.386, 12.35], [6.052, 6.595, 16.677], [10.041, 4.021, 21.54], [3.786, 7.557, 17.759], [10.634, 9.164, 14.573], [3.68, 0.519, 21.726], [0.603, 2.263, 20.837], [7.05, 3.692, 13.272], [7.518, 9.273, 20.184], [9.108, 4.023, 19.814], [3.075, 5.785, 19.785], [8.823, 9.267, 21.906], [0.602, 5.769, 20.84], [0.602, 9.267, 20.848], [6.627, 7.523, 20.807], [1.314, 4.016, 22.613], [4.58, 3.937, 19.891], [4.615, 0.511, 19.867], [3.49, 3.557, 15.792], [9.459, 4.088, 17.772], [6.382, 4.738, 17.199], [9.723, -0.214, 16.071], [10.04, 7.521, 21.549], [9.48, 7.435, 17.8], [3.682, 4.023, 21.725], [5.632, 5.712, 19.234], [6.792, 0.898, 17.568], [3.123, 9.17, 19.911], [0.987, 4.125, 18.511], [4.267, 1.637, 14.861], [1.849, 5.734, 17.9], [5.596, 9.218, 19.408], [1.314, 0.521, 22.622], [8.677, 0.489, 17.592], [8.138, 5.894, 18.222], [9.861, 2.196, 17.144], [10.449, 5.728, 16.972], [2.353, 2.268, 21.773], [1.313, 7.516, 22.62], [1.749, 9.636, 16.06], [2.315, 9.332, 17.975], [1.012, 7.65, 18.224], [6.897, 6.19, 13.919], [5.536, 2.241, 19.487], [8.669, 6.058, 14.752], [1.564, 2.345, 18.916], [6.398, 9.436, 12.703], [9.633, 8.184, 11.881], [10.073, 0.676, 11.642], [8.142, 4.619, 16.056], [3.777, 7.51, 12.539], [5.926, 10.254, 10.26], [0.842, 0.976, 14.423]]}, "run_times": ["melt and quench of 2 cells with the learned potential PET-MAD, 64 runs (153 atoms): 2,410 to 6,810 s each on 4 vCPUs (AMD EPYC, Intel Xeon).", "r²SCAN relaxation, 128 runs (153 atoms): 100 to 807 s each on 16 vCPUs (AMD EPYC, Intel Xeon).", "HSE06 single point, 4 runs (153 atoms): 536 to 932 s each on 16 vCPUs (AMD EPYC, Intel Xeon)."]}